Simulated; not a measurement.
{"material": "amorphous Ta₀.₇Ca₀.₃O₁.₄₉N₀.₃₇ on GaN", "family": "amorphous insulators on GaN and silicon carbide", "design": {"channel": "GaN", "host": "Ta", "guest": "Ca", "share": 0.3, "nitrogen": 0.2}, "what": "one periodic stack of amorphous Ta₀.₇Ca₀.₃O₁.₄₉N₀.₃₇ and GaN(0001), with two interfaces", "formula": "Ca11Ga120Ta26H18N136O61", "method": "Quenched from the melt with the learned potential PET-MAD, and partly relaxed in r²SCAN with the channel's inner planes held. The barriers use this stack's line-up, HSE06 edges for the channel, and dielectric-dependent PBE0 edges for the vibrating glass. The channel is two mirrored halves, whose backs are capped with hydrogen and face each other across a gap.", "check_against_measurements": {"summary": "Barriers for holes were compared with 18 photoemission values from three groups, mostly of simple oxides on GaN. A change of insulator within one group's values was 0.63 eV off, against 1.03 eV for predicting no change, but among the metal oxides alone it was hardly better than predicting no change. Barriers for electrons failed the same check (1.6 eV off, no better than no change), and oxynitrides, the interface's own dipole and the other properties are unchecked.", "properties": {"barrier for holes": {"bar": "missed, with an error in a change of 0.63 eV, where 0.5 was allowed and predicting no change gives 1.03", "least_change_taken_as_resolved": "0.65 eV"}}, "failed": {"barrier for electrons": "an error in a change of 1.63 eV, against a bar of 0.50 and 1.60 for predicting no change"}}, "known_limit": "Against 12 measured cases on GaN and SiC, ten of this method's conduction edges were within about 0.8 eV, as often high as low. MgO's was about 3 eV too low, and that of an oxide of Al and Ti 1.5 eV too high. So a change in the barrier for electrons between insulators was no better than predicting none.", "caveats": ["By our own rule, a cell is partly crystallised if its cations' strongest Bragg peak is over half a perfect crystal's. Glassy ones have 0.15 to 0.4 of it, and some lie between.", "The hybrid's gaps of these glasses can miss those of real films by about 2 eV either way. Silica's is 9.9 eV against a measured 8.9 (Afanas'ev and Stesmans, 2000), and MgO's barriers on GaN are 2.3 eV for holes and 0.1 for electrons, against a measured 1.2 and 2.8 (Supardan and colleagues, 2019)."], "against_photoemission": "This very pair wasn't compared. In the check's Ta₂O₅ on GaN, the insulator's conduction edge over the channel's valence edge is 0.78 eV above one group's measured value, and the barrier for holes is 0.44 eV above one group's measured value. Nitrogen moves the valence edge, and this design may miss by another amount.", "quench_ps": 13.8, "partly_crystallised": false, "strongest_bragg_peak_of_the_cations": 0.23, "barriers_ev": {"electrons": 0.942, "holes": 0.509}, "r2scan_gap_at_one_k_point_ev": 2.246, "largest_force_left_ev_angstrom": 0.047, "structure_from_learned_potential": {"lattice_angstrom": [[9.567, 5.524, 0.0], [-9.567, 5.524, 0.0], [0.0, 0.0, 46.197]], "sites_fractional": [["Ga", 0.0057, 0.5021, 0.607], ["Ga", 0.1711, 0.8398, 0.608], ["Ga", 0.0005, 0.9969, 0.6059], ["Ga", 0.1612, 0.3271, 0.6059], ["Ga", 0.3369, 0.6721, 0.607], ["Ga", 0.3356, 0.1702, 0.6071], ["Ga", 0.5048, 0.4987, 0.6069], ["Ga", 0.6639, 0.8313, 0.6078], ["Ga", 0.5013, 0.0036, 0.6066], ["Ga", 0.6699, 0.3345, 0.6067], ["Ga", 0.8314, 0.6676, 0.6097], ["Ga", 0.8298, 0.1663, 0.6058], ["N", 0.1707, 0.6726, 0.5935], ["N", 0.3353, 0.0036, 0.5926], ["N", 0.1661, 0.1643, 0.5927], ["N", 0.3335, 0.4989, 0.5951], ["N", 0.5016, 0.8355, 0.5931], ["N", 0.5034, 0.3332, 0.5923], ["N", 0.6685, 0.6688, 0.5934], ["N", 0.8317, 0.9975, 0.5937], ["N", 0.6669, 0.1672, 0.592], ["N", 0.8378, 0.5054, 0.5945], ["N", 0.9991, 0.8302, 0.5941], ["N", 0.997, 0.3325, 0.5922], ["Ga", 0.1673, 0.668, 0.5513], ["Ga", 0.3336, 0.0005, 0.551], ["Ga", 0.167, 0.1662, 0.5507], ["Ga", 0.3338, 0.5001, 0.5517], ["Ga", 0.5005, 0.8338, 0.551], ["Ga", 0.5005, 0.333, 0.5508], ["Ga", 0.6676, 0.6672, 0.5514], ["Ga", 0.8327, 0.9993, 0.5512], ["Ga", 0.6665, 0.1667, 0.5505], ["Ga", 0.834, 0.5013, 0.5518], ["Ga", 0.9997, 0.8321, 0.5516], ["Ga", 0.9992, 0.3333, 0.5506], ["N", 0.0, 0.5, 0.5373], ["N", 0.1667, 0.8333, 0.5373], ["N", 0.0, 0.0, 0.5373], ["N", 0.1667, 0.3333, 0.5373], ["N", 0.3333, 0.6667, 0.5373], ["N", 0.3333, 0.1667, 0.5373], ["N", 0.5, 0.5, 0.5373], ["N", 0.6667, 0.8333, 0.5373], ["N", 0.5, 0.0, 0.5373], ["N", 0.6667, 0.3333, 0.5373], ["N", 0.8333, 0.6667, 0.5373], ["N", 0.8333, 0.1667, 0.5373], ["Ga", 0.0, 0.5, 0.4949], ["Ga", 0.1667, 0.8333, 0.4949], ["Ga", 0.0, 0.0, 0.4949], ["Ga", 0.1667, 0.3333, 0.4949], ["Ga", 0.3333, 0.6667, 0.4949], ["Ga", 0.3333, 0.1667, 0.4949], ["Ga", 0.5, 0.5, 0.4949], ["Ga", 0.6667, 0.8333, 0.4949], ["Ga", 0.5, 0.0, 0.4949], ["Ga", 0.6667, 0.3333, 0.4949], ["Ga", 0.8333, 0.6667, 0.4949], ["Ga", 0.8333, 0.1667, 0.4949], ["N", 0.1667, 0.6667, 0.4811], ["N", 0.3333, 1.0, 0.4811], ["N", 0.1667, 0.1667, 0.4811], ["N", 0.3333, 0.5, 0.4811], ["N", 0.5, 0.8333, 0.4811], ["N", 0.5, 0.3333, 0.4811], ["N", 0.6667, 0.6667, 0.4811], ["N", 0.8333, 1.0, 0.4811], ["N", 0.6667, 0.1667, 0.4811], ["N", 0.8333, 0.5, 0.4811], ["N", 0.0, 0.8333, 0.4811], ["N", 1.0, 0.3333, 0.4811], ["Ga", 0.1667, 0.6667, 0.4387], ["Ga", 0.3333, 1.0, 0.4387], ["Ga", 0.1667, 0.1667, 0.4387], ["Ga", 0.3333, 0.5, 0.4387], ["Ga", 0.5, 0.8333, 0.4387], ["Ga", 0.5, 0.3333, 0.4387], ["Ga", 0.6667, 0.6667, 0.4387], ["Ga", 0.8333, 1.0, 0.4387], ["Ga", 0.6667, 0.1667, 0.4387], ["Ga", 0.8333, 0.5, 0.4387], ["Ga", 0.0, 0.8333, 0.4387], ["Ga", 1.0, 0.3333, 0.4387], ["N", 0.0, 0.5, 0.4248], ["N", 0.1667, 0.8333, 0.4248], ["N", 0.0, 0.0, 0.4248], ["N", 0.1667, 0.3333, 0.4248], ["N", 0.3333, 0.6667, 0.4248], ["N", 0.3333, 0.1667, 0.4248], ["N", 0.5, 0.5, 0.4248], ["N", 0.6667, 0.8333, 0.4248], ["N", 0.5, 0.0, 0.4248], ["N", 0.6667, 0.3333, 0.4248], ["N", 0.8333, 0.6667, 0.4248], ["N", 0.8333, 0.1667, 0.4248], ["Ga", 0.0, 0.5, 0.3825], ["Ga", 0.1667, 0.8333, 0.3825], ["Ga", 0.0, 0.0, 0.3825], ["Ga", 0.1667, 0.3333, 0.3825], ["Ga", 0.3333, 0.6667, 0.3825], ["Ga", 0.3333, 0.1667, 0.3825], ["Ga", 0.5, 0.5, 0.3825], ["Ga", 0.6667, 0.8333, 0.3825], ["Ga", 0.5, 0.0, 0.3825], ["Ga", 0.6667, 0.3333, 0.3825], ["Ga", 0.8333, 0.6667, 0.3825], ["Ga", 0.8333, 0.1667, 0.3825], ["N", 0.1667, 0.6667, 0.3686], ["N", 0.3333, 1.0, 0.3686], ["N", 0.1667, 0.1667, 0.3686], ["N", 0.3333, 0.5, 0.3686], ["N", 0.5, 0.8333, 0.3686], ["N", 0.5, 0.3333, 0.3686], ["N", 0.6667, 0.6667, 0.3686], ["N", 0.8333, 1.0, 0.3686], ["N", 0.6667, 0.1667, 0.3686], ["N", 0.8333, 0.5, 0.3686], ["N", 0.0, 0.8333, 0.3686], ["N", 1.0, 0.3333, 0.3686], ["H", 0.3333, 1.0, 0.3465], ["H", 0.1667, 0.1667, 0.3465], ["H", 0.3333, 0.5, 0.3465], ["H", 0.5, 0.8333, 0.3465], ["H", 0.6667, 0.6667, 0.3465], ["H", 0.6667, 0.1667, 0.3465], ["H", 0.8333, 0.5, 0.3465], ["H", 0.0, 0.8333, 0.3465], ["H", 1.0, 0.3333, 0.3465], ["Ga", 0.9969, 0.4971, 0.9995], ["Ga", 0.1666, 0.8299, 0.0005], ["Ga", 0.9997, 0.9993, 0.0007], ["Ga", 0.1661, 0.3322, 0.0004], ["Ga", 0.3344, 0.6662, 0.9997], ["Ga", 0.3335, 0.1653, 0.0009], ["Ga", 0.5004, 0.4975, 0.9999], ["Ga", 0.6628, 0.8318, 0.9997], ["Ga", 0.497, 0.9979, 0.9983], ["Ga", 0.6635, 0.3303, 0.0004], ["Ga", 0.8325, 0.6663, 0.0013], ["Ga", 0.8287, 0.1625, 0.0014], ["N", 0.1645, 0.6618, 0.0132], ["N", 0.3302, 0.9978, 0.0136], ["N", 0.166, 0.1657, 0.0143], ["N", 0.3337, 0.4983, 0.0131], ["N", 0.4985, 0.8319, 0.0145], ["N", 0.4986, 0.3319, 0.0141], ["N", 0.6651, 0.6655, 0.014], ["N", 0.8319, 0.9973, 0.0135], ["N", 0.6627, 0.1631, 0.0144], ["N", 0.8325, 0.4993, 0.0136], ["N", 0.0001, 0.8326, 0.0143], ["N", 0.9984, 0.3314, 0.0134], ["Ga", 0.1666, 0.6659, 0.056], ["Ga", 0.3335, 0.9997, 0.056], ["Ga", 0.1668, 0.1666, 0.0564], ["Ga", 0.3338, 0.5002, 0.0559], ["Ga", 0.5, 0.8335, 0.0561], ["Ga", 0.5, 0.3334, 0.0564], ["Ga", 0.6663, 0.6668, 0.0562], ["Ga", 0.8329, 0.9992, 0.0562], ["Ga", 0.6654, 0.1655, 0.0562], ["Ga", 0.8335, 0.4999, 0.0562], ["Ga", 0.0003, 0.8334, 0.0564], ["Ga", 0.0001, 0.3334, 0.0561], ["N", 0.0, 0.5, 0.0701], ["N", 0.1667, 0.8333, 0.0701], ["N", 0.0, 0.0, 0.0701], ["N", 0.1667, 0.3333, 0.0701], ["N", 0.3333, 0.6667, 0.0701], ["N", 0.3333, 0.1667, 0.0701], ["N", 0.5, 0.5, 0.0701], ["N", 0.6667, 0.8333, 0.0701], ["N", 0.5, 0.0, 0.0701], ["N", 0.6667, 0.3333, 0.0701], ["N", 0.8333, 0.6667, 0.0701], ["N", 0.8333, 0.1667, 0.0701], ["Ga", 0.0, 0.5, 0.1124], ["Ga", 0.1667, 0.8333, 0.1124], ["Ga", 0.0, 0.0, 0.1124], ["Ga", 0.1667, 0.3333, 0.1124], ["Ga", 0.3333, 0.6667, 0.1124], ["Ga", 0.3333, 0.1667, 0.1124], ["Ga", 0.5, 0.5, 0.1124], ["Ga", 0.6667, 0.8333, 0.1124], ["Ga", 0.5, 0.0, 0.1124], ["Ga", 0.6667, 0.3333, 0.1124], ["Ga", 0.8333, 0.6667, 0.1124], ["Ga", 0.8333, 0.1667, 0.1124], ["N", 0.1667, 0.6667, 0.1263], ["N", 0.3333, 1.0, 0.1263], ["N", 0.1667, 0.1667, 0.1263], ["N", 0.3333, 0.5, 0.1263], ["N", 0.5, 0.8333, 0.1263], ["N", 0.5, 0.3333, 0.1263], ["N", 0.6667, 0.6667, 0.1263], ["N", 0.8333, 1.0, 0.1263], ["N", 0.6667, 0.1667, 0.1263], ["N", 0.8333, 0.5, 0.1263], ["N", 0.0, 0.8333, 0.1263], ["N", 1.0, 0.3333, 0.1263], ["Ga", 0.1667, 0.6667, 0.1687], ["Ga", 0.3333, 1.0, 0.1687], ["Ga", 0.1667, 0.1667, 0.1687], ["Ga", 0.3333, 0.5, 0.1687], ["Ga", 0.5, 0.8333, 0.1687], ["Ga", 0.5, 0.3333, 0.1687], ["Ga", 0.6667, 0.6667, 0.1687], ["Ga", 0.8333, 1.0, 0.1687], ["Ga", 0.6667, 0.1667, 0.1687], ["Ga", 0.8333, 0.5, 0.1687], ["Ga", 0.0, 0.8333, 0.1687], ["Ga", 1.0, 0.3333, 0.1687], ["N", 0.0, 0.5, 0.1825], ["N", 0.1667, 0.8333, 0.1825], ["N", 0.0, 0.0, 0.1825], ["N", 0.1667, 0.3333, 0.1825], ["N", 0.3333, 0.6667, 0.1825], ["N", 0.3333, 0.1667, 0.1825], ["N", 0.5, 0.5, 0.1825], ["N", 0.6667, 0.8333, 0.1825], ["N", 0.5, 0.0, 0.1825], ["N", 0.6667, 0.3333, 0.1825], ["N", 0.8333, 0.6667, 0.1825], ["N", 0.8333, 0.1667, 0.1825], ["Ga", 0.0, 0.5, 0.2249], ["Ga", 0.1667, 0.8333, 0.2249], ["Ga", 0.0, 0.0, 0.2249], ["Ga", 0.1667, 0.3333, 0.2249], ["Ga", 0.3333, 0.6667, 0.2249], ["Ga", 0.3333, 0.1667, 0.2249], ["Ga", 0.5, 0.5, 0.2249], ["Ga", 0.6667, 0.8333, 0.2249], ["Ga", 0.5, 0.0, 0.2249], ["Ga", 0.6667, 0.3333, 0.2249], ["Ga", 0.8333, 0.6667, 0.2249], ["Ga", 0.8333, 0.1667, 0.2249], ["N", 0.1667, 0.6667, 0.2387], ["N", 0.3333, 1.0, 0.2387], ["N", 0.1667, 0.1667, 0.2387], ["N", 0.3333, 0.5, 0.2387], ["N", 0.5, 0.8333, 0.2387], ["N", 0.5, 0.3333, 0.2387], ["N", 0.6667, 0.6667, 0.2387], ["N", 0.8333, 1.0, 0.2387], ["N", 0.6667, 0.1667, 0.2387], ["N", 0.8333, 0.5, 0.2387], ["N", 0.0, 0.8333, 0.2387], ["N", 1.0, 0.3333, 0.2387], ["H", 0.3333, 1.0, 0.2608], ["H", 0.1667, 0.1667, 0.2608], ["H", 0.3333, 0.5, 0.2608], ["H", 0.5, 0.8333, 0.2608], ["H", 0.6667, 0.6667, 0.2608], ["H", 0.6667, 0.1667, 0.2608], ["H", 0.8333, 0.5, 0.2608], ["H", 0.0, 0.8333, 0.2608], ["H", 1.0, 0.3333, 0.2608], ["O", 0.2617, 0.4084, 0.8071], ["Ta", 0.144, 0.2805, 0.8811], ["Ta", 0.9771, 0.1442, 0.664], ["O", 0.6156, 0.9771, 0.9074], ["Ta", 0.8731, 0.2162, 0.8276], ["O", 0.8823, 0.0856, 0.8054], ["O", 0.332, 0.1827, 0.9601], ["O", 0.3417, 0.6818, 0.648], ["O", 0.8031, 0.8052, 0.6974], ["O", 0.4809, 0.7797, 0.7889], ["O", 0.3343, 0.6656, 0.9597], ["O", 0.0635, 0.7007, 0.7569], ["O", 0.7807, 0.0968, 0.8622], ["O", 0.4592, 0.1326, 0.8897], ["N", 0.352, 0.1935, 0.6475], ["N", 0.9404, 0.6202, 0.8121], ["Ta", 0.8118, 0.3135, 0.9424], ["N", 0.0969, 0.4959, 0.7593], ["Ta", 0.1816, 0.176, 0.9399], ["O", 0.5525, 0.3452, 0.7956], ["Ta", 0.0504, 0.7971, 0.8277], ["O", 0.5629, 0.4938, 0.644], ["O", 0.6837, 0.8028, 0.7544], ["Ta", 0.0145, 0.8456, 0.9393], ["Ta", 0.6729, 0.6761, 0.6749], ["O", 0.8848, 0.7574, 0.8521], ["N", 0.6717, 0.3238, 0.96], ["Ta", 0.189, 0.1447, 0.7325], ["Ca", 0.1957, 0.1748, 0.8081], ["O", 0.8228, 0.1658, 0.9603], ["N", 0.5198, 0.2034, 0.6894], ["Ca", 0.956, 0.2882, 0.7302], ["O", 0.8946, 0.3411, 0.7972], ["O", 0.7872, 0.4548, 0.7544], ["Ta", 0.1582, 0.6495, 0.7272], ["O", 0.5427, 0.6834, 0.909], ["Ca", 0.4807, 0.5774, 0.8156], ["O", 0.6787, 0.5319, 0.9053], ["Ta", 0.6583, 0.6673, 0.9385], ["O", 0.6479, 0.0083, 0.6939], ["Ca", 0.2428, 0.9227, 0.7667], ["N", 0.8426, 0.8139, 0.9126], ["O", 0.1293, 0.7961, 0.9604], ["Ta", 0.2721, 0.0809, 0.877], ["Ta", 0.3447, 0.0309, 0.6702], ["N", 0.0168, 0.0024, 0.9588], ["Ta", 0.2251, 0.4291, 0.7689], ["O", 0.4748, 0.0416, 0.7924], ["Ta", 0.4128, 0.8458, 0.8191], ["O", 0.8147, 0.1365, 0.6466], ["O", 0.0415, 0.305, 0.8481], ["Ta", 0.9389, 0.5211, 0.7782], ["O", 0.2299, 0.0312, 0.7], ["O", 0.6973, 0.2445, 0.8381], ["O", 0.5331, 0.5049, 0.9592], ["O", 0.3524, 0.7562, 0.9053], ["Ca", 0.5482, 0.3796, 0.7455], ["O", 0.4462, 0.505, 0.862], ["N", 0.4724, 0.9668, 0.959], ["O", 0.231, 0.8103, 0.8114], ["Ta", 0.6283, 0.1016, 0.8792], ["Ta", 0.392, 0.6191, 0.8803], ["O", 0.8289, 0.6821, 0.6508], ["Ca", 0.0171, 0.8571, 0.6863], ["O", 0.8271, 0.3018, 0.6957], ["O", 0.3517, 0.4547, 0.6706], ["O", 0.0532, 0.9585, 0.7393], ["O", 0.1919, 0.8919, 0.6465], ["Ta", 0.6672, 0.181, 0.6741], ["N", 0.1168, 0.2393, 0.7577], ["Ta", 0.2049, 0.4973, 0.6653], ["O", 0.6213, 0.5064, 0.6968], ["Ta", 0.4995, 0.8567, 0.6742], ["O", 0.1777, 0.8989, 0.8617], ["O", 0.144, 0.1357, 0.8567], ["N", 0.6475, 0.8175, 0.9581], ["O", 0.502, 0.9941, 0.8475], ["Ta", 0.5002, 0.7247, 0.7456], ["Ca", 0.5165, 0.3139, 0.925], ["O", 0.2069, 0.4752, 0.892], ["O", 0.6277, 0.7956, 0.6481], ["O", 0.8349, 0.6941, 0.9605], ["Ca", 0.8223, 0.0084, 0.9281], ["O", 0.9771, 0.4712, 0.9578], ["Ca", 0.8804, 0.5096, 0.6747], ["O", 0.3444, 0.7719, 0.7414], ["O", 0.3114, 0.1526, 0.7616], ["O", 0.0507, 0.6825, 0.7002], ["N", 0.1508, 0.4971, 0.7032], ["O", 0.3486, 0.2986, 0.7114], ["Ta", 0.448, 0.349, 0.6749], ["O", 0.0497, 0.5131, 0.6456], ["O", 0.521, 0.7214, 0.7014], ["O", 0.3688, 0.1596, 0.8377], ["Ta", 0.8436, 0.6777, 0.8893], ["O", 0.0193, 0.1836, 0.9098], ["N", 0.3966, 0.7077, 0.8447], ["Ta", 0.5301, 0.1962, 0.8166], ["O", 0.7478, 0.274, 0.903], ["O", 0.9909, 0.9994, 0.6467], ["Ca", 0.1542, 0.6247, 0.9292], ["O", 0.0222, 0.1519, 0.7029], ["O", 0.7155, 0.3255, 0.6446], ["Ca", 0.8943, 0.9326, 0.7718], ["O", 0.1541, 0.9883, 0.9134], ["N", 0.115, 0.3049, 0.6461], ["O", 0.9947, 0.6827, 0.908], ["N", 0.4212, 0.5337, 0.7554], ["O", 0.1692, 0.3142, 0.9602], ["N", 0.5098, 0.0082, 0.6474], ["Ta", 0.4799, 0.8303, 0.9388], ["O", 0.0642, 0.9299, 0.8014], ["O", 0.3493, 0.8617, 0.6909], ["N", 0.2878, 0.2555, 0.9027]]}, "structure_after_r2scan": {"lattice_angstrom": [[9.567, 5.524, 0.0], [-9.567, 5.524, 0.0], [0.0, 0.0, 46.197]], "sites_fractional": [["Ga", 0.0069, 0.501, 0.6075], ["Ga", 0.1708, 0.8387, 0.6079], ["Ga", 0.0006, 0.9963, 0.6057], ["Ga", 0.1608, 0.3259, 0.6065], ["Ga", 0.3367, 0.6706, 0.6073], ["Ga", 0.3362, 0.1696, 0.6072], ["Ga", 0.505, 0.4977, 0.607], ["Ga", 0.6641, 0.8302, 0.6081], ["Ga", 0.5012, 0.0022, 0.6069], ["Ga", 0.6701, 0.3335, 0.6069], ["Ga", 0.8318, 0.6671, 0.6095], ["Ga", 0.8296, 0.1653, 0.6059], ["N", 0.1711, 0.6714, 0.5937], ["N", 0.3355, 0.0027, 0.5927], ["N", 0.1665, 0.1639, 0.5928], ["N", 0.3333, 0.4978, 0.5953], ["N", 0.5018, 0.8341, 0.5934], ["N", 0.5041, 0.333, 0.5924], ["N", 0.6687, 0.668, 0.5935], ["N", 0.8316, 0.9968, 0.5938], ["N", 0.6667, 0.1662, 0.5923], ["N", 0.8387, 0.5044, 0.5949], ["N", 0.9993, 0.8297, 0.594], ["N", 0.9971, 0.3315, 0.5924], ["Ga", 0.1674, 0.6679, 0.5515], ["Ga", 0.3337, 0.0005, 0.5511], ["Ga", 0.1671, 0.1664, 0.5508], ["Ga", 0.3336, 0.4998, 0.5518], ["Ga", 0.5005, 0.8337, 0.5512], ["Ga", 0.5006, 0.3329, 0.5509], ["Ga", 0.6676, 0.6673, 0.5514], ["Ga", 0.8325, 0.9992, 0.5513], ["Ga", 0.6663, 0.1666, 0.5507], ["Ga", 0.8343, 0.5012, 0.552], ["Ga", 0.9997, 0.832, 0.5515], ["Ga", 0.9993, 0.3332, 0.5508], ["N", 0.0, 0.5, 0.5373], ["N", 0.1667, 0.8333, 0.5373], ["N", 0.0, 0.0, 0.5373], ["N", 0.1667, 0.3333, 0.5373], ["N", 0.3333, 0.6667, 0.5373], ["N", 0.3333, 0.1667, 0.5373], ["N", 0.5, 0.5, 0.5373], ["N", 0.6667, 0.8333, 0.5373], ["N", 0.5, 0.0, 0.5373], ["N", 0.6667, 0.3333, 0.5373], ["N", 0.8333, 0.6667, 0.5373], ["N", 0.8333, 0.1667, 0.5373], ["Ga", 0.0, 0.5, 0.4949], ["Ga", 0.1667, 0.8333, 0.4949], ["Ga", 0.0, 0.0, 0.4949], ["Ga", 0.1667, 0.3333, 0.4949], ["Ga", 0.3333, 0.6667, 0.4949], ["Ga", 0.3333, 0.1667, 0.4949], ["Ga", 0.5, 0.5, 0.4949], ["Ga", 0.6667, 0.8333, 0.4949], ["Ga", 0.5, 0.0, 0.4949], ["Ga", 0.6667, 0.3333, 0.4949], ["Ga", 0.8333, 0.6667, 0.4949], ["Ga", 0.8333, 0.1667, 0.4949], ["N", 0.1667, 0.6667, 0.4811], ["N", 0.3333, 1.0, 0.4811], ["N", 0.1667, 0.1667, 0.4811], ["N", 0.3333, 0.5, 0.4811], ["N", 0.5, 0.8333, 0.4811], ["N", 0.5, 0.3333, 0.4811], ["N", 0.6667, 0.6667, 0.4811], ["N", 0.8333, 1.0, 0.4811], ["N", 0.6667, 0.1667, 0.4811], ["N", 0.8333, 0.5, 0.4811], ["N", 0.0, 0.8333, 0.4811], ["N", 1.0, 0.3333, 0.4811], ["Ga", 0.1667, 0.6667, 0.4387], ["Ga", 0.3333, 1.0, 0.4387], ["Ga", 0.1667, 0.1667, 0.4387], ["Ga", 0.3333, 0.5, 0.4387], ["Ga", 0.5, 0.8333, 0.4387], ["Ga", 0.5, 0.3333, 0.4387], ["Ga", 0.6667, 0.6667, 0.4387], ["Ga", 0.8333, 1.0, 0.4387], ["Ga", 0.6667, 0.1667, 0.4387], ["Ga", 0.8333, 0.5, 0.4387], ["Ga", 0.0, 0.8333, 0.4387], ["Ga", 1.0, 0.3333, 0.4387], ["N", 0.0, 0.5, 0.4248], ["N", 0.1667, 0.8333, 0.4248], ["N", 0.0, 0.0, 0.4248], ["N", 0.1667, 0.3333, 0.4248], ["N", 0.3333, 0.6667, 0.4248], ["N", 0.3333, 0.1667, 0.4248], ["N", 0.5, 0.5, 0.4248], ["N", 0.6667, 0.8333, 0.4248], ["N", 0.5, 0.0, 0.4248], ["N", 0.6667, 0.3333, 0.4248], ["N", 0.8333, 0.6667, 0.4248], ["N", 0.8333, 0.1667, 0.4248], ["Ga", 0.0, 0.5, 0.3825], ["Ga", 0.1667, 0.8333, 0.3825], ["Ga", 0.0, 0.0, 0.3825], ["Ga", 0.1667, 0.3333, 0.3825], ["Ga", 0.3333, 0.6667, 0.3825], ["Ga", 0.3333, 0.1667, 0.3825], ["Ga", 0.5, 0.5, 0.3825], ["Ga", 0.6667, 0.8333, 0.3825], ["Ga", 0.5, 0.0, 0.3825], ["Ga", 0.6667, 0.3333, 0.3825], ["Ga", 0.8333, 0.6667, 0.3825], ["Ga", 0.8333, 0.1667, 0.3825], ["N", 0.1667, 0.6667, 0.3686], ["N", 0.3333, 1.0, 0.3686], ["N", 0.1667, 0.1667, 0.3686], ["N", 0.3333, 0.5, 0.3686], ["N", 0.5, 0.8333, 0.3686], ["N", 0.5, 0.3333, 0.3686], ["N", 0.6667, 0.6667, 0.3686], ["N", 0.8333, 1.0, 0.3686], ["N", 0.6667, 0.1667, 0.3686], ["N", 0.8333, 0.5, 0.3686], ["N", 0.0, 0.8333, 0.3686], ["N", 1.0, 0.3333, 0.3686], ["H", 0.3333, 1.0, 0.3465], ["H", 0.1667, 0.1667, 0.3465], ["H", 0.3333, 0.5, 0.3465], ["H", 0.5, 0.8333, 0.3465], ["H", 0.6667, 0.6667, 0.3465], ["H", 0.6667, 0.1667, 0.3465], ["H", 0.8333, 0.5, 0.3465], ["H", 0.0, 0.8333, 0.3465], ["H", 1.0, 0.3333, 0.3465], ["Ga", 0.9973, 0.4987, 0.0001], ["Ga", 0.1648, 0.832, 0.0006], ["Ga", 0.0002, 0.0024, 0.0001], ["Ga", 0.1674, 0.3343, 0.0008], ["Ga", 0.3353, 0.6691, 0.9998], ["Ga", 0.3328, 0.1675, 0.0003], ["Ga", 0.5015, 0.4998, 0.9998], ["Ga", 0.6635, 0.8343, 0.999], ["Ga", 0.498, 0.0016, 0.9993], ["Ga", 0.6652, 0.3325, 0.0006], ["Ga", 0.8325, 0.6692, 0.0009], ["Ga", 0.8296, 0.1641, 0.0009], ["N", 0.1652, 0.6645, 0.0134], ["N", 0.3298, 0.9998, 0.0137], ["N", 0.1663, 0.1674, 0.0146], ["N", 0.3354, 0.5016, 0.0132], ["N", 0.4998, 0.8345, 0.0145], ["N", 0.4993, 0.3337, 0.014], ["N", 0.6654, 0.6683, 0.0139], ["N", 0.8318, 0.999, 0.0134], ["N", 0.6652, 0.1659, 0.0147], ["N", 0.8335, 0.5029, 0.0138], ["N", 0.9995, 0.8351, 0.0143], ["N", 0.9988, 0.3326, 0.0137], ["Ga", 0.1667, 0.6664, 0.056], ["Ga", 0.3332, 0.0001, 0.056], ["Ga", 0.1667, 0.1665, 0.0563], ["Ga", 0.3341, 0.5006, 0.0559], ["Ga", 0.5004, 0.8338, 0.0561], ["Ga", 0.4999, 0.3335, 0.0562], ["Ga", 0.6664, 0.6672, 0.0561], ["Ga", 0.8328, 0.9994, 0.056], ["Ga", 0.666, 0.166, 0.0563], ["Ga", 0.8334, 0.5006, 0.0562], ["Ga", 0.0, 0.8338, 0.0563], ["Ga", 0.9999, 0.3332, 0.0561], ["N", 0.0, 0.5, 0.0701], ["N", 0.1667, 0.8333, 0.0701], ["N", 0.0, 0.0, 0.0701], ["N", 0.1667, 0.3333, 0.0701], ["N", 0.3333, 0.6667, 0.0701], ["N", 0.3333, 0.1667, 0.0701], ["N", 0.5, 0.5, 0.0701], ["N", 0.6667, 0.8333, 0.0701], ["N", 0.5, 0.0, 0.0701], ["N", 0.6667, 0.3333, 0.0701], ["N", 0.8333, 0.6667, 0.0701], ["N", 0.8333, 0.1667, 0.0701], ["Ga", 0.0, 0.5, 0.1124], ["Ga", 0.1667, 0.8333, 0.1124], ["Ga", 0.0, 0.0, 0.1124], ["Ga", 0.1667, 0.3333, 0.1124], ["Ga", 0.3333, 0.6667, 0.1124], ["Ga", 0.3333, 0.1667, 0.1124], ["Ga", 0.5, 0.5, 0.1124], ["Ga", 0.6667, 0.8333, 0.1124], ["Ga", 0.5, 0.0, 0.1124], ["Ga", 0.6667, 0.3333, 0.1124], ["Ga", 0.8333, 0.6667, 0.1124], ["Ga", 0.8333, 0.1667, 0.1124], ["N", 0.1667, 0.6667, 0.1263], ["N", 0.3333, 1.0, 0.1263], ["N", 0.1667, 0.1667, 0.1263], ["N", 0.3333, 0.5, 0.1263], ["N", 0.5, 0.8333, 0.1263], ["N", 0.5, 0.3333, 0.1263], ["N", 0.6667, 0.6667, 0.1263], ["N", 0.8333, 1.0, 0.1263], ["N", 0.6667, 0.1667, 0.1263], ["N", 0.8333, 0.5, 0.1263], ["N", 0.0, 0.8333, 0.1263], ["N", 1.0, 0.3333, 0.1263], ["Ga", 0.1667, 0.6667, 0.1687], ["Ga", 0.3333, 1.0, 0.1687], ["Ga", 0.1667, 0.1667, 0.1687], ["Ga", 0.3333, 0.5, 0.1687], ["Ga", 0.5, 0.8333, 0.1687], ["Ga", 0.5, 0.3333, 0.1687], ["Ga", 0.6667, 0.6667, 0.1687], ["Ga", 0.8333, 1.0, 0.1687], ["Ga", 0.6667, 0.1667, 0.1687], ["Ga", 0.8333, 0.5, 0.1687], ["Ga", 0.0, 0.8333, 0.1687], ["Ga", 1.0, 0.3333, 0.1687], ["N", 0.0, 0.5, 0.1825], ["N", 0.1667, 0.8333, 0.1825], ["N", 0.0, 0.0, 0.1825], ["N", 0.1667, 0.3333, 0.1825], ["N", 0.3333, 0.6667, 0.1825], ["N", 0.3333, 0.1667, 0.1825], ["N", 0.5, 0.5, 0.1825], ["N", 0.6667, 0.8333, 0.1825], ["N", 0.5, 0.0, 0.1825], ["N", 0.6667, 0.3333, 0.1825], ["N", 0.8333, 0.6667, 0.1825], ["N", 0.8333, 0.1667, 0.1825], ["Ga", 0.0, 0.5, 0.2249], ["Ga", 0.1667, 0.8333, 0.2249], ["Ga", 0.0, 0.0, 0.2249], ["Ga", 0.1667, 0.3333, 0.2249], ["Ga", 0.3333, 0.6667, 0.2249], ["Ga", 0.3333, 0.1667, 0.2249], ["Ga", 0.5, 0.5, 0.2249], ["Ga", 0.6667, 0.8333, 0.2249], ["Ga", 0.5, 0.0, 0.2249], ["Ga", 0.6667, 0.3333, 0.2249], ["Ga", 0.8333, 0.6667, 0.2249], ["Ga", 0.8333, 0.1667, 0.2249], ["N", 0.1667, 0.6667, 0.2387], ["N", 0.3333, 1.0, 0.2387], ["N", 0.1667, 0.1667, 0.2387], ["N", 0.3333, 0.5, 0.2387], ["N", 0.5, 0.8333, 0.2387], ["N", 0.5, 0.3333, 0.2387], ["N", 0.6667, 0.6667, 0.2387], ["N", 0.8333, 1.0, 0.2387], ["N", 0.6667, 0.1667, 0.2387], ["N", 0.8333, 0.5, 0.2387], ["N", 0.0, 0.8333, 0.2387], ["N", 1.0, 0.3333, 0.2387], ["H", 0.3333, 1.0, 0.2608], ["H", 0.1667, 0.1667, 0.2608], ["H", 0.3333, 0.5, 0.2608], ["H", 0.5, 0.8333, 0.2608], ["H", 0.6667, 0.6667, 0.2608], ["H", 0.6667, 0.1667, 0.2608], ["H", 0.8333, 0.5, 0.2608], ["H", 0.0, 0.8333, 0.2608], ["H", 1.0, 0.3333, 0.2608], ["O", 0.2436, 0.4029, 0.805], ["Ta", 0.1772, 0.3158, 0.8801], ["Ta", 0.9742, 0.1384, 0.6638], ["O", 0.616, 0.9837, 0.9073], ["Ta", 0.8838, 0.2185, 0.8295], ["O", 0.9171, 0.0973, 0.8089], ["O", 0.329, 0.1842, 0.9603], ["O", 0.3434, 0.6772, 0.6485], ["O", 0.8023, 0.7967, 0.6985], ["O", 0.4769, 0.7719, 0.79], ["O", 0.3408, 0.6811, 0.96], ["O", 0.0684, 0.6944, 0.7588], ["O", 0.7818, 0.0971, 0.8625], ["O", 0.462, 0.1374, 0.8897], ["N", 0.3523, 0.1893, 0.6476], ["N", 0.9571, 0.6113, 0.8159], ["Ta", 0.8187, 0.3182, 0.9425], ["N", 0.0854, 0.4819, 0.7584], ["Ta", 0.179, 0.1842, 0.9391], ["O", 0.5523, 0.3427, 0.797], ["Ta", 0.0525, 0.7953, 0.8289], ["O", 0.5606, 0.4922, 0.6444], ["O", 0.6845, 0.8194, 0.7548], ["Ta", 0.0146, 0.8541, 0.9385], ["Ta", 0.6727, 0.6728, 0.675], ["O", 0.8817, 0.7542, 0.8515], ["N", 0.6794, 0.3274, 0.9606], ["Ta", 0.1933, 0.138, 0.7322], ["Ca", 0.1774, 0.1679, 0.8082], ["O", 0.8266, 0.1679, 0.9598], ["N", 0.5157, 0.1947, 0.69], ["Ca", 0.9505, 0.2753, 0.7293], ["O", 0.8845, 0.3299, 0.798], ["O", 0.7836, 0.4642, 0.7582], ["Ta", 0.1554, 0.6429, 0.7276], ["O", 0.5348, 0.6769, 0.9076], ["Ca", 0.4542, 0.569, 0.817], ["O", 0.6757, 0.5346, 0.9051], ["Ta", 0.6593, 0.6726, 0.9379], ["O", 0.6453, 0.0054, 0.6943], ["Ca", 0.2388, 0.9185, 0.7675], ["N", 0.8409, 0.8159, 0.9118], ["O", 0.1249, 0.8015, 0.9609], ["Ta", 0.2728, 0.0896, 0.8769], ["Ta", 0.3442, 0.0268, 0.6696], ["N", 0.0145, 0.0081, 0.9585], ["Ta", 0.2216, 0.4232, 0.7662], ["O", 0.4836, 0.04, 0.7934], ["Ta", 0.4187, 0.8522, 0.819], ["O", 0.8136, 0.136, 0.6466], ["O", 0.0462, 0.3212, 0.8506], ["Ta", 0.9385, 0.5157, 0.7801], ["O", 0.2276, 0.0274, 0.6993], ["O", 0.6967, 0.2517, 0.8411], ["O", 0.5379, 0.5125, 0.9596], ["O", 0.3501, 0.7702, 0.906], ["Ca", 0.5483, 0.383, 0.7469], ["O", 0.3585, 0.4641, 0.8639], ["N", 0.4828, 0.9829, 0.9597], ["O", 0.2372, 0.8133, 0.8129], ["Ta", 0.6294, 0.1118, 0.8789], ["Ta", 0.3776, 0.635, 0.8836], ["O", 0.8281, 0.6795, 0.6508], ["Ca", 0.0166, 0.8518, 0.6857], ["O", 0.8245, 0.3002, 0.696], ["O", 0.3521, 0.4505, 0.6717], ["O", 0.0593, 0.9517, 0.7404], ["O", 0.1894, 0.8849, 0.6467], ["Ta", 0.6655, 0.1772, 0.6743], ["N", 0.1156, 0.2314, 0.7566], ["Ta", 0.2063, 0.4933, 0.666], ["O", 0.6235, 0.5019, 0.6967], ["Ta", 0.4979, 0.8513, 0.6747], ["O", 0.1737, 0.9025, 0.8623], ["O", 0.1527, 0.1517, 0.8576], ["N", 0.6484, 0.8242, 0.957], ["O", 0.5028, 0.9996, 0.848], ["Ta", 0.5002, 0.7232, 0.7461], ["Ca", 0.5171, 0.3123, 0.9263], ["O", 0.1929, 0.4931, 0.8972], ["O", 0.6296, 0.7951, 0.6486], ["O", 0.8318, 0.6999, 0.9606], ["Ca", 0.8336, 0.0232, 0.9224], ["O", 0.9811, 0.4737, 0.9592], ["Ca", 0.8772, 0.5061, 0.6744], ["O", 0.3424, 0.7635, 0.7423], ["O", 0.3145, 0.1494, 0.7616], ["O", 0.0447, 0.6741, 0.7016], ["N", 0.1563, 0.4915, 0.7044], ["O", 0.3519, 0.296, 0.7119], ["Ta", 0.4504, 0.346, 0.6751], ["O", 0.0511, 0.51, 0.6463], ["O", 0.5202, 0.7177, 0.7019], ["O", 0.3675, 0.1585, 0.8375], ["Ta", 0.8429, 0.6774, 0.8888], ["O", 0.0436, 0.2059, 0.9104], ["N", 0.4125, 0.7202, 0.8468], ["Ta", 0.5319, 0.1952, 0.8177], ["O", 0.752, 0.2794, 0.9033], ["O", 0.989, 0.9954, 0.6464], ["Ca", 0.1519, 0.6332, 0.9308], ["O", 0.0163, 0.1394, 0.7026], ["O", 0.7096, 0.3227, 0.6452], ["Ca", 0.8986, 0.9375, 0.7711], ["O", 0.1522, 0.9927, 0.913], ["N", 0.115, 0.3007, 0.6468], ["O", 0.9923, 0.6844, 0.9086], ["N", 0.4257, 0.5335, 0.7568], ["O", 0.1774, 0.3236, 0.9612], ["N", 0.5071, 0.0035, 0.6478], ["Ta", 0.4871, 0.8475, 0.9393], ["O", 0.0614, 0.9213, 0.8013], ["O", 0.3475, 0.8553, 0.6915], ["N", 0.2993, 0.2593, 0.9037]]}, "definitions": "The barrier for holes is the channel's valence edge less the insulator's, and that for electrons is the insulator's conduction edge less the channel's. By our own rule, the glass's valence edge passes over one filled level for every 20 anions, which in oxides usually puts it 0.2 to 0.7 eV under the highest, and with nitrogen can put it further. Its conduction edge passes over up to as many empty levels that are spread over fewer than ten atoms.", "run_times": ["r²SCAN and HSE06 on the channel's crystal (4 atoms): 11 s on 16 vCPUs (Intel Xeon).", "melt, quench and vibrations of the glass with PET-MAD, 6 runs (103 atoms): 727 to 2,045 s each on 4 vCPUs (AMD EPYC, Intel Xeon).", "r²SCAN relaxation of the glass in the DFT code, 6 runs (103 atoms): 327 to 917 s each on 16 vCPUs (Intel Xeon).", "levels of the glass in the DFT code, once with HSE06 and twice with dielectric-dependent PBE0, 6 runs (103 atoms): 311 to 1,018 s each on 16 vCPUs (Intel Xeon).", "melt and quench of the insulator on the channel with PET-MAD, 10 runs (282 atoms): 662 to 3,129 s each on 16 vCPUs (AMD EPYC, Intel Xeon).", "r²SCAN relaxation of the stack in the DFT code, 10 runs (372 atoms): 605 to 873 s each on 16 vCPUs (Intel Xeon)."]}